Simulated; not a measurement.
{"formula": "NaW2O5(AsO4)", "space_group": "P2_12_12_1", "property": "point defect", "of": {"defect": "Pm on Na's site"}, "method": {"name": "HSE06 supercell at one k-point, with the atoms held where r²SCAN left them after a search in PBEsol, and corrected for its size, with the 4f electrons of Pm held in the core, as many as Pm³⁺ has", "program": "VASP 6.6.1, with our DFT code for the band gap and the permittivities, and pydefect 0.10.1 for the correction", "known_error": "This sort of defect wasn't checked systematically, but donors' levels deeper than 0.1 eV were 0.3 eV from measured ones on average, and anion vacancies' 0.5 eV; any level at which the 4f shell of Pm gains or loses an electron is missing, and so is any charge that needs one."}, "notes": ["Charges from +2 to 0 were calculated, in a supercell of 104 atoms whose images lie 9.8 Å apart. There, at one mean-value k-point, away from Γ, VASP relaxed ten defect structures with PBEsol, and then, with r²SCAN, the best at each charge that the defect held. A relaxation stops, often at its first step in the second functional, once it is predicted to gain under 4 meV more in the first or 8 meV in the second, and that gain is counted. One that runs out of steps may have up to 50 meV left. The size correction (after Kumagai and Oba) uses a static permittivity of 14 to 114 by axis.", "The 4f electrons of Pm are held in the core, so any band edge, level or trapping that they would bring is left out.", "Only the nearest neighbours are listed, so longer bonds may be left out.", "In such a compound of W, HSE06's gap may be too wide as well as too narrow, and the levels' depths err with it.", "The remaining notes are on the crystal's structure and ground state.", "The gap in r²SCAN is typically 20 to 30% too narrow, by our tests."], "caution": "Some of these results are doubtful; see the notes after them.", "structure": {"cell": {"a": 4.91, "b": 8.693, "c": 16.613}, "sites": [["Na", "4a", 0.18, 0.0179, 0.3908], ["W", "4a", 0.1116, 0.1091, 0.6547], ["W", "4a", 0.1389, 0.6178, 0.4567], ["As", "4a", 0.1308, 0.2292, 0.2293], ["O", "4a", 0.0131, 0.2709, 0.1381], ["O", "4a", 0.048, 0.7514, 0.8991], ["O", "4a", 0.1048, 0.649, 0.7457], ["O", "4a", 0.1048, 0.7521, 0.1965], ["O", "4a", 0.1295, 0.4466, 0.8708], ["O", "4a", 0.1356, 0.9726, 0.0822], ["O", "4a", 0.1542, 0.2028, 0.9781], ["O", "4a", 0.2195, 0.4987, 0.0285], ["O", "4a", 0.2206, 0.0453, 0.2437]], "relaxed_in": "r²SCAN", "starting_structure": "a calculated one from the Materials Project"}, "values": {"host_band_gap_eV": 3.22, "stable_charges": [2, 1, 0], "further_charges_may_be_stable": true, "transition_levels": [{"charges": "+2/+1", "above_valence_band_eV": 3.07, "below_conduction_band_eV": 0.15}, {"charges": "+1/0", "above_valence_band_eV": null, "below_conduction_band_eV": null}]}, "ground_state": {"method": "r²SCAN", "program": "our DFT code", "energy_above_hull_meV_per_atom": 0, "magnetic_order": "none"}, "notes_on_the_results": {"notes": ["VASP then ran HSE06 on three of the defect's structures and on the perfect cell, with the atoms held. Those are the states that were stable in r²SCAN or might become so, and the hybrid hasn't tested any other charge. The valence-band top is the perfect cell's highest level, moved by r²SCAN's step from its k-point to the true top, and the gap of 3.2 eV is HSE06's by our DFT code. These values leave out spin–orbit coupling, which narrows the ground state's gap by 0.02 eV.", "As the Fermi level rises through the gap, the defect's charge goes from +2 to +1, then 0. (+2/+1) lies 3.07 eV above the valence-band top and 0.15 eV below the conduction-band bottom. (+1/0) isn't settled: at a charge of 0, a further electron may well be held like the one before it, but this method can't show by how much. It isn't known whether the defect can turn negative.", "Counting from the valence-band top, the study from r²SCAN's energies, in the same gap, has (+2/+1) at 2.98 eV; (+1/0) not settled. That study's energy at a charge of +1 isn't plain r²SCAN's, whose self-interaction tends to spread a carrier. The trapped electron's energy is taken from its orbital, as calculated in the same structure without that carrier. Not all of that study's levels are settled.", "At a charge of +2, it has 7 O at 2.36 to 2.92 Å, where Na had 6 O at 2.38 to 2.86 Å, and lies 0.3 Å off the site. At a charge of +1, with one unpaired electron and 52% of the atoms' spin on three W, it has 7 O at 2.36 to 2.90 Å, where Na had 6 O at 2.38 to 2.86 Å, and lies 0.3 Å off the site.", "At a charge of +1, HSE06 leaves a force of 1.2 eV/Å, net of any in the perfect cell, on an atom, so that state might gain up to some tenths of an eV by relaxing.", "These further numbers aren't settled. Another state at a charge of +1 isn't counted, since a carrier has a wide orbital, which in so small a cell gains too much by exchange with itself. If it is counted, then by HSE06's own states, at +2 and +1, (+2/+1) lies 0.27 eV below the conduction-band bottom. The energy of so spread an electron depends on the cell. At its one k-point, the perfect crystal's lowest empty level lies 0.00 eV above the conduction-band bottom, and the electron gains up to 0.09 eV by exchange with itself."]}, "run_times": {"this_property": ["Our DFT code, r²SCAN single point (52 atoms, 12 k-points): 44 s on 4 vCPUs (AMD EPYC).", "Our DFT code, HSE06 single point (52 atoms, 18 k-points): 5.4 min on 32 vCPUs (AMD EPYC).", "Our DFT code, r²SCAN single point with band energies (52 atoms, 30 k-points, bands at 4 k-points): 25 s on 16 vCPUs (AMD EPYC).", "Our DFT code, r²SCAN DFPT Γ-point phonons, permittivity and Born charges with their ground state (52 atoms, 30 k-points, further k-points of its own for the field's response): 9.4 min on 16 vCPUs (AMD EPYC).", "pydefect, finite-size charge corrections, 14 runs: 2 to 4 s each on 4 vCPUs, summing to 46 s.", "Its runs, timed or not, include those on the perfect crystal, and the semilocal search for the defect's structures."]}}